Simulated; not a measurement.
{"reaction": "Ga(acac)3 + NH3 → Ga(NH2)(acac)2 + Hacac", "what": "Exchange of acac in tris(acetylacetonato)gallium with NH3, in the gas", "ligands": {"acac": "acetylacetonato", "NH2": "amido"}, "about": "Each species is calculated as one uncharged molecule in vacuum, in its lowest form found, whatever its form in a real solid, liquid or vapour. Molecules are chosen to fill series, and some have never been made.", "series": ["Exchange of acac in M(acac)3 with NH3, in the gas", "Exchange of X in GaX3 with NH3, in the gas", "Exchange of acac in Ga(acac)3 with a co-reactant, in the gas"], "method": {"program": "The DFT code, in Gaussian basis sets, with all electrons and scalar relativity (X2C).", "structures": "Shapes, conformers and spins were searched with the learned potential OrbMol-v2. The lowest few of each spin were then relaxed in PBE0-D3(BJ), which also gave the harmonic vibrations. That used x2c-TZVPPall on C and H, and the energies' basis on other atoms.", "energies": "Single points on those structures, each with a search for lower electronic states, in x2c-TZVPPall (quadruple zeta from K on) with added diffuse functions, and with no counterpoise correction. Open shells are unrestricted, and so is a singlet where that lowers it. Each species has the spin that is lowest in ωB97M-V, which is the main method. ωB97M(2) is a double hybrid.", "thermal_terms": "An ideal gas at 1 bar, of rigid rotors with PBE0-D3(BJ)'s unscaled harmonic vibrations. The entropy of modes under about 100 cm⁻¹ is damped by Grimme's formula. Only one conformer counts, so entropies and free energies of floppy molecules are rough. All the methods share these terms, and the spin–orbit shift.", "charges_and_bond_orders": "Intrinsic charges and spin populations come from the DFT code's own form of intrinsic atomic orbitals, and bond orders are Wiberg–Mayer indices in similar orbitals.", "spin_orbit_coupling": "Only degenerate radicals' first-order lowering is counted, from their PBE0 orbitals, or for a free atom from the DFT code's built-in PBE atom."}, "check_against_measurements": "This reaction counts as unchecked, as the check had too few cases like it. On 30 measured exchange enthalpies (nearly all the mean, per ligand, of replacing all of a centre's halides, methyls or hydrides with HF or water), ωB97M-V is off by a mean of 5 kJ/mol (11%), and passes the marks that were set beforehand.", "check_of_the_search": "Of 139 random reactions that were searched again, with 2.5 times the effort and other random starts, 0 of 263 species and 2 of 32 saddles came out over 4 kJ/mol lower. The largest fall in a barrier was 41 kJ/mol (13%). The reaction enthalpies moved by a mean of 0.1 kJ/mol (0.04%). That leaves out 1 whose repeat hadn't ended.", "products_less_reactants": {"enthalpy_at_298_K_kJ_per_mol": {"ωB97M-V": 88.9, "PBE0-D3(BJ)": 79.3, "r²SCAN-D4": 91.2, "ωB97M(2)": 90.8}, "agreement": "The 4 values agree on its sign. They span 12 kJ/mol, or 13% of ωB97M-V's.", "its_parts_kJ_per_mol": {"ωB97M-V electronic energy": 90.4, "spin–orbit shift": 0.0, "PBE0-D3(BJ) zero-point energy": 2.4, "heating to 298 K": -3.9}, "PBE0-D3(BJ)_entropy_at_298_K_J_per_mol_K": 67, "ωB97M-V_Gibbs_energy_at_1_bar_kJ_per_mol": {"298 K": 69, "500 K": 54, "700 K": 38}, "D3(BJ)_dispersion's_part_of_PBE0's_value_kJ_per_mol": 12.0}, "barrier": {"path": "One step, in the reactant's spin, in which one molecule of the co-reactant binds to the centre, and passes a hydrogen to the leaving ligand's donor atom. No other mechanism was searched, and one may be faster. Any complex of the two reactants isn't calculated here. Where a Lewis acid meets a base such as NH3 or H2O, the barrier from their complex can be higher by 100 kJ/mol or more.", "no_result": "In 32 tries the learned potential OrbMol-v2 found no saddle point that joins these reactants and products. That doesn't show that there is none."}, "species": [{"species": "Ga(acac)3", "name": "tris(acetylacetonato)gallium", "formula": "C15H21GaO6", "spin": "singlet", "starts_relaxed": {"by the learned potential": 32, "by DFT, until clearly higher": 2}, "in_PBE0-D3(BJ)": {"bonds_to_the_centre": [{"ligand": "acac", "count": 3, "binds": "by 2 of its 2 possible donor atoms", "distances_Å": {"Ga–O": [1.957, 1.96]}, "sum_of_those_bonds'_orders": 0.88, "ligand's_intrinsic_charge_e": -0.39}], "angles_degrees": {"O–Ga–O": [89, 91, 179, 180]}, "centre's_charge_e": {"intrinsic": 1.18, "Bader": 2.09}, "dipole_moment_D": 0.14, "highest_filled_level_eV": -6.49, "orbital_gap_eV": 5.33, "zero_point_energy_kJ_per_mol": 891.7, "entropy_at_298_K_J_per_mol_K": 712, "strongest_harmonic_infrared_bands_[cm⁻¹,km/mol]": [[1447, 291], [1506, 259], [1530, 294], [1584, 1462], [1657, 1841]], "atoms_Å": "Ga 0.000 0.000 0.000; C -2.303 3.296 1.347; C -1.911 1.869 1.114; O -0.823 1.707 0.491; C -2.738 0.846 1.583; C -2.469 -0.516 1.427; C -3.432 -1.523 1.976; O -1.456 -1.002 0.847; H -2.362 3.810 0.386; H -1.519 3.787 1.926; H -3.253 3.388 1.869; H -3.643 1.126 2.101; H -3.791 -2.151 1.158; H -2.904 -2.177 2.674; H -4.279 -1.061 2.479; C 2.097 -3.662 -0.448; C 1.646 -2.379 0.180; O 0.821 -1.707 -0.503; C 2.145 -2.017 1.433; C 1.799 -0.844 2.109; C 2.407 -0.561 3.448; O 0.995 0.036 1.687; H 1.224 -4.293 -0.625; H 2.816 -4.199 0.167; H 2.539 -3.445 -1.423; H 2.847 -2.685 1.910; H 3.080 -1.350 3.777; H 2.951 0.384 3.396; H 1.609 -0.432 4.182; C -1.582 0.187 -3.932; C -0.620 0.396 -2.803; O -1.006 -0.042 -1.681; C 0.595 1.039 -3.046; C 1.557 1.300 -2.068; C 2.819 2.013 -2.448; O 1.466 0.985 -0.846; H -1.767 -0.883 -4.043; H -2.536 0.653 -3.678; H -1.216 0.593 -4.873; H 0.801 1.364 -4.055; H 3.674 1.388 -2.185; H 2.898 2.929 -1.859; H 2.857 2.257 -3.508"}}, {"species": "NH3", "name": "ammonia", "formula": "H3N", "smiles": "N", "spin": "singlet"}, {"species": "Ga(NH2)(acac)2", "name": "bis(acetylacetonato)(amido)gallium", "formula": "C10H16GaNO4", "spin": "singlet", "starts_relaxed": {"by the learned potential": 32, "by DFT, until clearly higher": 2}, "in_PBE0-D3(BJ)": {"bonds_to_the_centre": [{"ligand": "NH2", "count": 1, "distances_Å": {"Ga–N": 1.828}, "bond_order": 0.91, "relaxed_force_constant_N_per_m": 306, "ligand's_intrinsic_charge_e": -0.37}, {"ligand": "acac", "count": 2, "binds": "by 2 of its 2 possible donor atoms", "distances_Å": {"Ga–O": [1.914, 2.011]}, "sum_of_those_bonds'_orders": 0.89, "ligand's_intrinsic_charge_e": -0.39}], "angles_degrees": {"N–Ga–O": [93, 94, 125, 131], "O–Ga–O": [86, 89, 90, 104, 173]}, "centre's_charge_e": {"intrinsic": 1.15, "Bader": 1.96}, "dipole_moment_D": 3.72, "highest_filled_level_eV": -6.33, "orbital_gap_eV": 5.02, "zero_point_energy_kJ_per_mol": 661.9, "entropy_at_298_K_J_per_mol_K": 604, "strongest_harmonic_infrared_bands_[cm⁻¹,km/mol]": [[1454, 236], [1519, 221], [1583, 1050], [1658, 848], [1682, 280]], "atoms_Å": "Ga 0.000 0.000 0.000; N 0.527 -0.850 -1.530; H 1.202 -1.589 -1.415; H 0.785 -0.261 -2.305; C -3.656 -0.390 2.039; C -2.237 -0.700 1.680; O -1.781 -0.022 0.700; C -1.538 -1.663 2.393; C -0.224 -2.055 2.095; C 0.419 -3.145 2.897; O 0.477 -1.560 1.176; H -4.011 -0.984 2.879; H -3.741 0.671 2.280; H -4.290 -0.573 1.169; H -2.048 -2.162 3.204; H 0.719 -3.950 2.224; H 1.329 -2.756 3.357; H -0.238 -3.541 3.668; C -1.170 3.906 -1.322; C -0.490 2.850 -0.506; O -0.552 1.678 -0.958; C 0.174 3.212 0.677; C 0.890 2.319 1.462; C 1.638 2.813 2.660; O 0.990 1.064 1.256; H -1.043 4.904 -0.906; H -2.234 3.669 -1.386; H -0.774 3.880 -2.339; H 0.169 4.252 0.968; H 1.536 3.887 2.799; H 1.275 2.292 3.548; H 2.694 2.558 2.549"}}, {"species": "Hacac", "name": "acetylacetone (enol)", "formula": "C5H8O2", "smiles": "CC(=O)/C=C(/C)O", "spin": "singlet"}], "run_times": ["search over shapes, conformers and spins, with the learned potential OrbMol-v2, 4 runs (4 to 43 atoms): 11 to 576 s each on 4 vCPUs (AMD EPYC).", "PBE0-D3(BJ) relaxations and vibrations, in the DFT code (43 atoms): 545 s on 32 vCPUs (AMD EPYC).", "single points in four functionals, with PBE0's charges and bond orders, in the DFT code (43 atoms): 218 s on 32 vCPUs (AMD EPYC).", "PBE0-D3(BJ) relaxations and vibrations, in the DFT code, 2 runs (4 to 15 atoms): 7 to 47 s each on 4 vCPUs (AMD EPYC).", "single points in four functionals, with PBE0's charges and bond orders, in the DFT code, 2 runs (4 to 15 atoms): 15 to 66 s each on 4 vCPUs (AMD EPYC).", "PBE0-D3(BJ) relaxations and vibrations, in the DFT code (32 atoms): 513 s on 16 vCPUs (AMD EPYC).", "single points in four functionals, with PBE0's charges and bond orders, in the DFT code (32 atoms): 166 s on 16 vCPUs (AMD EPYC).", "search for the saddle point, with the learned potential OrbMol-v2 (47 atoms): 1,663 s on 4 vCPUs (Intel Xeon)."]}